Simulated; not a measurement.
{"formula": "Rb2NiF4", "space_group": "I4/mmm", "property": "electronic permittivity and Born charges", "method": {"name": "HSE06 perturbation theory, with the ions held, on the structure from r²SCAN+U (U = 2.4 eV on Ni), in its magnetic order and averaged over that order's domains", "program": "dft", "known_error": "In our tests of HSE06 on 15 magnetic insulators, beside four in which it gave no value or didn't finish, the electronic permittivity was typically 6% from the measured one, and no crystal's mean error was much over 10%, except in two compounds of Eu, whose values were 20 and 51% too high."}, "notes": ["The indices and the reflectance, at normal incidence, hold well below the gap and above the vibrations, and the polarisability is by Clausius and Mossotti's relation. A single permittivity is a mean over directions, and the single index and the reflectance follow from the mean electronic permittivity. The principal indices are listed lowest first, and the birefringence is their spread.", "Tensors have x along a and y in the plane of a and b, and a Born tensor is that of the atom at its site's listed position, with a row for each direction of the field. An element's sites are numbered in the structure's order.", "The structure's stability wasn't tested in HSE06.", "The remaining notes are on the crystal's structure and ground state.", "In our tests on five chlorides and bromides, the gap in r²SCAN with a U was up to 1.5 eV too narrow. We have tested no fluoride, whose gap may be several eV too narrow.", "r²SCAN+U can choose the wrong magnetic order, or give one to a crystal that really has none."], "structure": {"cell": {"a": 4.09, "c": 13.699}, "sites": [["Rb", "4e", 0, 0, 0.3535], ["Ni", "2a", 0, 0, 0], ["F", "4c", 0, 0.5, 0], ["F", "4e", 0, 0, 0.1462]], "relaxed_in": "r²SCAN+U (U = 2.4 eV on Ni)", "starting_structure": "a calculated one from the Materials Project"}, "values": {"electronic_permittivity": 2.2, "refractive_index": 1.48, "principal_refractive_indices": [1.475, 1.489, 1.489], "birefringence": 0.013, "reflectance_below_the_gap": 0.038, "electronic_polarisability_Å3_per_formula_unit": 7.83, "electronic_permittivity_tensor": [[2.22, 0, 0], [0, 2.22, 0], [0, 0, 2.18]], "born_charges_e": [{"site": "Rb", "mean": 1.24, "tensor": [[1.24, 0, 0], [0, 1.24, 0], [0, 0, 1.26]]}, {"site": "Ni", "mean": 2.11, "tensor": [[2.19, 0, 0], [0, 2.19, 0], [0, 0, 1.95]]}, {"site": "F1", "mean": -1.15, "tensor": [[-0.91, 0, 0], [0, -1.73, 0], [0, 0, -0.82]]}, {"site": "F2", "mean": -1.14, "tensor": [[-1.01, 0, 0], [0, -1.01, 0], [0, 0, -1.41]]}]}, "ground_state": {"method": "r²SCAN+U", "program": "dft", "energy_above_hull_meV_per_atom": 0, "magnetic_order": "antiferromagnetic"}, "run_times": {"this_property": ["HSE06 single point (14 atoms, 16 k-points, spin-polarised): 16 s on 16 vCPUs (AMD EPYC).", "HSE06 DFPT permittivity and Born charges with their ground state (14 atoms, 16 k-points, further k-points of its own for the field's response, spin-polarised): 2.0 min on 16 vCPUs (AMD EPYC).", "Together these used 36 vCPU-minutes."]}}